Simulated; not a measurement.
{"formula": "YNi4Pd", "space_group": "F-43m", "property": "orbital make-up of the electronic states", "method": {"name": "r²SCAN, with Löwdin's projections of the states", "program": "our DFT code", "known_error": "In our tests on 61 crystals, our DFT code and VASP agreed within 0.05 eV on a centre and 1 point on a share nine times in ten, but another choice of orbitals often changes a share by 10 to 60% of itself, and typically moves a centre by 0.1 eV, or by 0.3 for an early metal's d and 0.7 for a metal's p."}, "notes": ["Our DFT code projects the states on free atoms' orbitals, made orthogonal by Löwdin's method, and our own script averages over energy, so counts and shares are approximate.", "A shell's centre is the mean energy of the middle 80% of its filled states, over all its element's atoms, and its marks are the means around their 10% and 90% points. Its count includes its share of the bonds, so a formally empty shell has one too.", "Energies are from the Fermi level, and states are counted down to −12 eV, or −17 for Y 4d. A shell may have gaps between its marks, so its centre is a mean and needn't be a level. Weight in a distant band can pull a mark far out, and the centre too.", "Densities of states are of both spins, and are converged to about 5%, except beside narrow peaks and in dips. Those at the Fermi level are averaged over about 0.1 eV, so beside a steep edge they take in its tail.", "The rest of the states lies in shells that aren't named, such as most elements' outer s, or in no orbital, as between the atoms. Most metals' empty p shells aren't projected on, so their neighbours' counts and shares take in part of that weight.", "The d shell of Y is wide enough to take in part of the neighbours' states, so its weight in the filled states and at the Fermi level can be too high.", "The remaining notes are on the crystal's structure and ground state.", "r²SCAN can give a metal moments that are too large, or that the real one lacks, and can choose the wrong order."], "values": {"filled_shells": {"Y 4d": {"electrons_per_atom": 2.3, "centre_eV": -2.62, "lower_mark_eV": -4.7, "upper_mark_eV": -0.5}, "Ni 3d": {"electrons_per_atom": 8.8, "centre_eV": -1.72, "lower_mark_eV": -3.4, "upper_mark_eV": -0.4}, "Pd 4d": {"electrons_per_atom": 9.4, "centre_eV": -2.65, "lower_mark_eV": -4.0, "upper_mark_eV": -0.7}}, "states_at_the_fermi_level_per_eV_per_atom": 0.96, "mean_states_per_eV_per_atom_in_ranges_from_the_fermi_level": {"−1.5 to 0 eV": 2.2, "−0.3 to 0 eV": 1.5, "0 to 0.3 eV": 0.72, "0 to 1.5 eV": 0.5}, "shares_at_the_fermi_level_percent": {"Ni 3d": 68, "Y 4d": 10, "Pd 4d": 10, "the rest": 12}, "states_at_the_fermi_level_per_eV_per_atom_of_its_element": {"Y 4d": 0.59, "Ni 3d": 0.98, "Pd 4d": 0.55}}, "structure": {"cell": {"a": 6.88}, "sites": [["Y", "4a", 0, 0, 0], ["Ni", "16e", 0.6237, 0.6237, 0.6237], ["Pd", "4c", 0.25, 0.25, 0.25]], "relaxed_in": "r²SCAN", "starting_structure": "a calculated one from the Open Quantum Materials Database"}, "ground_state": {"method": "r²SCAN", "program": "our DFT code", "energy_above_hull_meV_per_atom": 84, "magnetic_order": "ferromagnetic"}, "notes_on_the_results": {"notes": ["Within 1.5 eV of the Fermi level the density of states, per eV and atom and averaged over about 0.1 eV, is highest (3.20) at −0.95 eV. It stays above half of that from −2.53 to −0.18 eV, which reaches beyond those 1.5 eV. Within 1.5 eV of the Fermi level it is lowest (0.33) at +0.95 eV."]}, "run_times": {"this_property": ["Our DFT code, r²SCAN single point with density of states (6 atoms, 9×9×9 k-mesh, 17×17×17 k-mesh for the density of states, spin-polarised): 2.2 min on 4 vCPUs (Intel Xeon)."]}}